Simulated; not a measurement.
{"formula": "Cu2InAlTe4", "space_group": "I-4", "property": "infrared spectrum", "method": {"name": "r²SCAN+rVV10, from the harmonic vibrations at Γ and the Born charges, with the response to a field in r²SCAN", "program": "dft", "known_error": "In our tests of r²SCAN on 200 measured infrared and Raman lines of 41 crystals, half of the frequencies were within 1.6% and nine in ten within 7%, soft ones worst, but no intensity was compared with a measurement."}, "notes": ["By symmetry, the optical modes are 3A, seen in Raman spectra alone; and 6B + 6E, seen in both Raman and infrared spectra.", "The lines are at their harmonic, transverse frequencies. Stability away from Γ wasn't calculated. Only some are described one by one, mostly the strongest. Intensities are areas, averaged over directions and for a mole of the formula as it's written. A relative one has the largest as 100. Brackets give the direction of the field that is absorbed. Only the main shares of the kinetic energy are given. A line with no motion named may still stretch bonds.", "The values leave out spin–orbit coupling.", "The remaining notes are on the crystal's structure and ground state.", "r²SCAN+rVV10 puts Cu's and Ag's filled d levels too high, so such a compound's gap is typically 0.6 to 1.1 eV too narrow, and can close.", "With spin–orbit coupling a gap in r²SCAN+rVV10 is usually too narrow, so it needn't be nearer the real one than the gap without."], "structure": {"cell": {"a": 6.106, "c": 12.182}, "sites": [["Cu", "2a", 0, 0, 0], ["Cu", "2c", 0, 0.5, 0.25], ["In", "2b", 0, 0, 0.5], ["Al", "2d", 0, 0.5, 0.75], ["Te", "8g", 0.2286, 0.2372, 0.1304]], "relaxed_in": "r²SCAN+rVV10", "starting_structure": "a calculated one, made by putting other elements into a structure from the Materials Project or the Crystallography Open Database and relaxing it with the learned potential PET-OMat"}, "values": {"infrared_active_lines": 12, "strongest_line_cm-1": 304, "its_intensity_km_per_mol": 500, "total_intensity_km_per_mol": 1148, "highest_polar_longitudinal_frequency_cm-1": 313, "lines": [{"frequency_cm-1": 54, "symmetry": "E (⊥ c)", "relative_intensity": 0, "raman_active": true, "kinetic_energy": "Te 54%, Cu 27%, In 17%"}, {"frequency_cm-1": 143, "symmetry": "E (⊥ c)", "relative_intensity": 5, "raman_active": true, "kinetic_energy": "Cu 77%", "motion": "stretches Cu–Te"}, {"frequency_cm-1": 155, "symmetry": "B (∥ c)", "relative_intensity": 4, "raman_active": true, "kinetic_energy": "Cu 62%, Te 24%", "motion": "stretches Cu–Te"}, {"frequency_cm-1": 167, "symmetry": "E (⊥ c)", "relative_intensity": 10, "raman_active": true, "kinetic_energy": "Cu 52%, Te 46%", "motion": "stretches Cu–Te"}, {"frequency_cm-1": 168, "symmetry": "B (∥ c)", "relative_intensity": 23, "raman_active": true, "kinetic_energy": "Cu 42%, Te 40%, In 17%", "motion": "stretches Cu–Te"}, {"frequency_cm-1": 173, "symmetry": "E (⊥ c)", "relative_intensity": 32, "raman_active": true, "kinetic_energy": "Te 50%, In 45%"}, {"frequency_cm-1": 183, "symmetry": "B (∥ c)", "relative_intensity": 3, "raman_active": true, "kinetic_energy": "Te 57%, Cu 21%, In 21%", "motion": "stretches Cu–Te"}, {"frequency_cm-1": 296, "symmetry": "B (∥ c)", "relative_intensity": 49, "raman_active": true, "kinetic_energy": "Al 87%", "motion": "stretches Al–Te"}, {"frequency_cm-1": 304, "symmetry": "E (⊥ c)", "relative_intensity": 100, "raman_active": true, "kinetic_energy": "Al 88%", "motion": "stretches Al–Te"}], "all_absorbing_lines_cm-1": [54, 67, 73, 81, 143, 155, 167, 168, 173, 183, 296, 304], "their_relative_intensities": [0, 2, 1, 0, 5, 4, 10, 23, 32, 3, 49, 100]}, "ground_state": {"method": "r²SCAN+rVV10", "program": "dft", "energy_above_hull_meV_per_atom": 3, "magnetic_order": "none"}, "notes_on_the_results": {"notes": ["The Born charges, as means over directions and each element's atoms, are 0.80 for Cu, 2.74 for In, 2.36 for Al and −1.67 for Te."]}, "run_times": {"this_property": ["r²SCAN+rVV10 finite-difference Γ-point phonons with their ground state (8 atoms, 5×5×5 k-mesh): 6.9 min on 16 vCPUs (AMD EPYC).", "r²SCAN DFPT permittivity and Born charges with their ground state (8 atoms, 5×5×5 k-mesh, 10×10×10 k-mesh for the field's response in a reduced basis): 6.7 min on 16 vCPUs (Intel Xeon).", "Together these used 3.6 vCPU-hours."]}}